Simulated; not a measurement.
{"formula": "Ta6Ru5Pt", "space_group": "Immm", "property": "plasma frequency and Fermi velocity", "method": {"name": "r²SCAN", "program": "The DFT code and BoltzTraP2 26.3.1", "known_error": "In our tests on 28 metals, its plasma frequencies missed the measured ones by 13% in the median and were mostly too high, most of all in the magnets Fe and FeSn, at 1.7 and 2.6 times the measured."}, "notes": ["BoltzTraP2 interpolated the bands from 3449 irreducible k-points. The sums over the Fermi surface are at 300 K, without spin–orbit coupling. The plasma frequency is Drude's, unscreened. All electrons are taken to have one mean free path λ, which isn't calculated. Correlations that make electrons heavier are left out."], "values": {"plasma_frequency_eV": 4.84, "rms_fermi_velocity_1e5_m_per_s": 4.19, "resistivity_times_mean_free_path_1e-16_ohm_m2": 9.81, "lowest_plasma_frequency_eV": 4.53, "highest_plasma_frequency_eV": 5.03, "resistivity_times_mean_free_path_along_best_axis_1e-16_ohm_m2": 9.46, "resistivity_times_mean_free_path_along_worst_axis_1e-16_ohm_m2": 10.2}, "structure": {"cell": {"a": 4.213, "b": 7.105, "c": 12.698}, "sites": [["Ta", "4g", 0, 0.2365, 0], ["Ta", "8l", 0, 0.2559, 0.3321], ["Ru", "2b", 0, 0.5, 0.5], ["Ru", "4i", 0, 0, 0.1731], ["Ru", "4j", 0.5, 0, 0.3427], ["Pt", "2c", 0.5, 0.5, 0]], "relaxed_in": "r²SCAN", "starting_structure": "a calculated one from the Alexandria database"}, "ground_state": {"method": "r²SCAN", "program": "dft", "energy_above_hull_meV_per_atom": 92, "magnetic_order": "none"}, "notes_on_the_results": {"notes": ["The plasma frequency is 5.03 eV along a, 4.95 along c and 4.53 along b, with a root mean square of 4.84. On their own k-mesh, these sums have 0.81 states per eV and atom at the Fermi level.", "The resistivity times λ is 9.46 × 10⁻¹⁶ Ω m² along c, 9.79 along a and 10.2 along b, with a harmonic mean of 9.81."]}, "run_times": {"this_property": ["r²SCAN single point with band energies, 13 runs (12 atoms, 240 k-points): from 10 s (bands at 77 k-points) to 78 s (bands at 862 k-points) on 16 vCPUs, summing to 6.0 min.", "BoltzTraP2, band interpolation and Boltzmann transport, 4 runs (12 atoms, 10 bands): from 5 s (77 irreducible k-points) to 15 s (1,272 irreducible k-points) on 4 vCPUs (AMD EPYC), summing to 40 s.", "BoltzTraP2, band interpolation and Boltzmann transport (12 atoms, 10 bands, 3,449 irreducible k-points): 41 s on 32 vCPUs (Intel Xeon).", "Together these used 2.0 vCPU-hours."]}}